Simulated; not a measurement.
{"formula": "Ca2ZnIrO6", "space_group": "C2/m", "property": "band gap", "method": {"name": "HSE06, without phonons or spin–orbit coupling", "program": "dft", "known_error": "In our one test on a magnet of a 4d or 5d metal HSE06's gap was about 2 eV wider than the measured one, and in 44 magnetic insulators of 3d metals it missed by 0.7 eV on average."}, "notes": ["Whether the gap is direct is judged in the zone of the magnetic cell, which is twice as large as the crystal's primitive cell and folds its bands.", "Spin–orbit coupling, which is left out, may change this gap.", "The remaining notes are on the crystal's structure and ground state.", "The magnetic orders were compared without spin–orbit coupling, which is strong on Ir, and can change which is lowest.", "r²SCAN can choose the wrong magnetic order, or give one to a crystal that really has none."], "caution": "Some of these results are doubtful; see the notes after them.", "values": {"band_gap_eV": 1.73, "gap_type": "indirect", "least_direct_gap_eV": 1.94, "band_gap_with_spin_orbit_eV": null}, "structure": {"cell": {"a": 9.444, "b": 5.451, "c": 5.508, "beta": 124.85}, "sites": [["Ca", "4i", 0.2491, 0, 0.7315], ["Zn", "2a", 0, 0, 0], ["Ir", "2d", 0, 0.5, 0.5], ["O", "4i", 0.2627, 0, 0.1623], ["O", "8j", 0.0564, 0.2545, 0.3165]], "relaxed_in": "r²SCAN", "starting_structure": "a calculated one from the Alexandria database"}, "ground_state": {"method": "r²SCAN", "program": "dft", "energy_above_hull_meV_per_atom": 14, "band_gap_eV": 0.6, "band_gap_with_spin_orbit_eV": 0.43, "magnetic_order": "antiferromagnetic"}, "notes_on_the_results": {"notes": ["HSE06 can hold up moments and open a false gap in a compound of a 4d or 5d metal that is really a metal, as many ruthenates and molybdates are.", "HSE06 with spin–orbit coupling isn't set up here for magnets. The change that the coupling makes in r²SCAN would leave a gap of 1.56 eV, but what it does to this partly filled shell there needn't hold in HSE06."]}, "run_times": {"this_property": ["HSE06 single point with band energies (20 atoms, 32 k-points, bands at 2 k-points, spin-polarised): 35 s on 16 vCPUs (AMD EPYC)."]}}